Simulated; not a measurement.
{"formula": "YAgSnTe3", "space_group": "P2_1/m", "property": "dielectric response", "method": {"name": "r²SCAN perturbation theory for the field, and r²SCAN+rVV10 finite displacements for the vibrations, at 0 K", "program": "dft", "known_error": "In our tests against measurements, in r²SCAN, electronic permittivities over 5, in transition metals' compounds, were typically 16% too high (12 crystals)."}, "notes": ["In our tests on crystals that have gaps under 1.5 eV and no Pb or Bi, the electronic permittivity was up to 40% off.", "The indices and the reflectance, at normal incidence, hold well below the gap and above the vibrations, and the polarisability is by Clausius and Mossotti's relation. A single permittivity is a mean over directions, and the single index and the reflectance follow from the mean electronic permittivity. The principal indices are listed lowest first, and the birefringence is their spread.", "Tensors have x along a and y in the plane of a and b, and a Born tensor is that of the atom at its site's listed position, with a row for each direction of the field. An element's sites are numbered in the structure's order.", "The listed frequencies are harmonic, at Γ and transverse, with each degenerate set given once, and a negative one is imaginary. Stability away from Γ wasn't calculated.", "The values leave out spin–orbit coupling.", "The remaining notes are on the crystal's structure and ground state.", "r²SCAN+rVV10 puts Cu's and Ag's filled d levels too high, so such a compound's gap is typically 0.6 to 1.1 eV too narrow, and can close."], "caution": "Some of these results are doubtful; see the notes after them.", "values": {"static_permittivity": null, "electronic_permittivity": 13.3, "ionic_permittivity": null, "refractive_index": 3.65, "principal_refractive_indices": [3.387, 3.688, 3.858], "birefringence": 0.471, "reflectance_below_the_gap": 0.325, "electronic_polarisability_Å3_per_formula_unit": 34.5, "static_permittivity_tensor": null, "electronic_permittivity_tensor": [[11.9, 0, -0.9], [0, 14.9, 0], [-0.9, 0, 13.2]], "born_charges_e": [{"site": "Ag", "mean": 0.72, "tensor": [[0.81, 0, -0.16], [0, 0.8, 0], [-0.38, 0, 0.54]]}, {"site": "Y", "mean": 4.21, "tensor": [[3.95, 0, 0.46], [0, 4.2, 0], [0.53, 0, 4.47]]}, {"site": "Sn", "mean": 5.05, "tensor": [[4.2, 0, -0.75], [0, 6.59, 0], [-0.62, 0, 4.37]]}, {"site": "Te1", "mean": -3.32, "tensor": [[-3.49, 0, -0.01], [0, -4.08, 0], [-0.4, 0, -2.4]]}, {"site": "Te2", "mean": -3.72, "tensor": [[-4.12, 0, 0.37], [0, -4.35, 0], [0.34, 0, -2.7]]}, {"site": "Te3", "mean": -2.93, "tensor": [[-1.34, 0, 0.09], [0, -3.16, 0], [0.53, 0, -4.28]]}], "infrared_active_frequencies_cm-1": [-37, 35, 45, 52, 66, 77, 87, 99, 103, 115, 117, 132, 132, 145, 171], "permittivity_that_each_adds": null, "other_optical_frequencies_cm-1": [-32, 37, 40, 58, 58, 70, 81, 90, 93, 101, 103, 109, 117, 124, 132, 136, 148, 165], "highest_polar_longitudinal_frequency_cm-1": 188}, "structure": {"cell": {"a": 8.715, "b": 4.3, "c": 9.898, "beta": 104.08}, "sites": [["Ag", "2e", 0.0811, 0.25, 0.0834], ["Y", "2e", 0.6785, 0.25, 0.6722], ["Sn", "2e", 0.1981, 0.25, 0.7571], ["Te", "2e", 0.0847, 0.25, 0.3668], ["Te", "2e", 0.578, 0.25, 0.3481], ["Te", "2e", 0.7332, 0.25, 0.9905]], "relaxed_in": "r²SCAN+rVV10", "starting_structure": "a calculated one from the Alexandria database"}, "ground_state": {"method": "r²SCAN+rVV10", "program": "dft", "energy_above_hull_meV_per_atom": 48, "magnetic_order": "none"}, "notes_on_the_results": {"notes": ["The least direct gap is only 1.29 eV in r²SCAN+rVV10, whose gaps are usually too narrow, so the electronic permittivity and the figures that grow with it may be too large. In our tests r²SCAN's ε∞ was 7% above measurement in GaAs, but 29% in Cu₂O, whose band edge has d states.", "The static permittivity is too unsure to count as a result. A vibration at Γ is imaginary, at 37i cm⁻¹, so in r²SCAN+rVV10 the crystal would distort, unless zero-point motion or heat holds it. The ions' response holds only at a minimum. Moving the atoms along the vibration at 37i cm⁻¹ would lower the space group to P2_1. From the electrons and the real vibrations alone, the static permittivity would be 23.7 along b, and from 28.9 to 41.8 in the plane of a and c, with a mean of 31.5. That leaves out a polar vibration that came out imaginary or at zero, so a real crystal's value may be far higher for a field along that vibration's dipole.", "The lowest optical vibration's kinetic energy is 79% Sn and 17% Te, and the highest one's 76% Y and 16% Te.", "The structure's symmetry forbids piezoelectricity."]}, "run_times": {"this_property": ["r²SCAN+rVV10 finite-difference Γ-point phonons with their ground state, 2 runs (12 atoms): 5.0 min (72 k-points) and 8.4 min (240 k-points) on 16 vCPUs (Intel Xeon).", "r²SCAN DFPT permittivity and Born charges with their ground state (12 atoms, 72 k-points, further k-points of its own for the field's response): 71 s on 16 vCPUs (AMD EPYC).", "Together these used 3.9 vCPU-hours."]}}